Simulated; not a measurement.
{"formula": "Y2Ag3Si", "space_group": "Fmmm", "property": "optical response and colour of a metal", "method": {"name": "r²SCAN", "program": "dft", "known_error": "In our tests on 21 metals, its reflectance near 633 nm missed the measured one by 4 percentage points in the median, but by 19 to 28 in copper, TiN and AuAl₂, and in an earlier test by 38 in VN."}, "notes": ["The spectrum is that of independent particles, without local fields or spin–orbit coupling. The free electrons' damping isn't calculated, but taken as 0.1 eV. The transitions between bands are smeared by 0.1 eV, and their lifetimes, which would smooth peaks and dips, are left out.", "A reflectance is a flat surface's at normal incidence, and the colour is that of its mirror reflection in daylight. They and ε are means over polarisations. The film is free-standing and has that mean ε, and the sunlight is AM1.5G. The sphere is far smaller than the wavelength, and a value for a range is a mean over photon energy.", "r²SCAN puts the filled d bands of Ag too high, so any transitions from them begin too low, in a true metal by some tenths of an eV.", "The lowest plasmon is taken as the first energy at which ε₁ rises through zero with an ε₂ under 2, or under 5 if that zero is sharp. The strongest peak of energy loss can lie far higher. Over 8 eV ε₁ often grazes zero, so the plasmon can be many eV wide, and another zero could have counted. Its energy hasn't been tested against measurement."], "values": {"unscreened_plasma_energy_of_free_electrons_eV": 3.3, "least_unscreened_plasma_energy_over_polarisations_eV": 2.64, "polarisation_of_plasmon_and_onset": "along c", "lowest_plasmon_eV": 12.18, "interband_onset_eV": null, "reflectance_percent": {"450 nm": 37, "550 nm": 54, "633 nm": 60, "650 nm": 62}, "permittivity_at_633_nm": {"ε1": -6.8, "ε2": 11}, "interband_ε2": {"0.5 eV": 77, "0.75 eV": 52, "1 eV": 38, "1.25 eV": 25, "1.5 eV": 22, "2 eV": 11, "3 eV": 6.6, "5 eV": 7.4}, "plasmonic_quality_−ε1/ε2_at_633_nm": 0.61, "colour_CIELAB": {"L*": 78, "a*": -2, "b*": 16, "C*": 16}, "sunlight_absorbed_by_an_opaque_piece_percent": 40, "daylight_through_a_10_nm_film_percent": 40, "width_of_hyperbolic_range_eV": 0.0, "absorption_of_a_small_sphere_in_water_um2_per_um3": {"400 to 700 nm": 29, "700 to 1350 nm": 5.5}, "mean_interband_ε2_from_800_to_2500_nm": 40}, "structure": {"cell": {"a": 7.168, "b": 9.083, "c": 15.75}, "sites": [["Y", "8f", 0.25, 0.25, 0.25], ["Y", "8g", 0.2425, 0, 0], ["Ag", "8i", 0, 0, 0.1727], ["Ag", "16m", 0, 0.2413, 0.4142], ["Si", "8i", 0, 0, 0.3351]], "relaxed_in": "r²SCAN", "starting_structure": "a guess, made by putting other elements into a known structure and scaling its cell"}, "ground_state": {"method": "r²SCAN", "program": "dft", "energy_above_hull_meV_per_atom": 87, "magnetic_order": "none"}, "notes_on_the_results": {"notes": ["The free electrons' plasma energy is 3.30 eV (2.6 along a, 3.5 along b and 3.7 along c). The plasmon is given for light polarised along c, where the crystal conducts best. That polarisation's ε₁ first rises through zero at 2.69 eV, but with an ε₂ of 5.2 that is too damped to count as a plasmon. The lowest zero that is sharp, or has little loss, is the plasmon at 12.18 eV.", "Up to 8 eV, the mean ε₂ of the transitions between bands has a local peak of 9.0 at 4.1 eV. For light polarised along c, the ε₂ of the transitions between bands is already over 1 at 0.3 eV, the lowest energy that is looked at, so no onset is given. A clear window, in which it stays under 1 just above the plasmon, is looked for only where the plasmon lies under 5 eV.", "Between 0.5 and 5 eV, a small sphere of it in water absorbs with its most prominent peak at 2.62 eV, where its cross-section for each volume is 38 μm² per μm³ and ε is −1.7 + 6.0i for the polarisation that absorbs most. By 5 eV that cross-section has risen further, to 61. The sphere's plasmon needs ε₁ near −3.5 and a small ε₂.", "From 3.56 eV to 4.51 eV, ε₁ is negative for one polarisation and positive for another, and that is the widest of several such stretches. But to count as hyperbolic it has to be larger in size than ε₂ in both, and no such range is 0.05 eV wide. Within that stretch it comes nearest at 4.17 eV, where ε is −1.4 + 7.1i along a, 2.3 + 11i along b and 0.75 + 8.9i along c."]}, "run_times": {"this_property": ["r²SCAN single point with independent-particle optics (12 atoms, 256 k-points, 178 bands, k·p interpolation between the k-points): 2.6 min on 4 vCPUs (AMD EPYC)."]}}